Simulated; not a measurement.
{"formula": "CsLu7S11", "space_group": "Cmce", "property": "relaxed structure and ground state", "method": {"name": "vdW-DF2", "program": "VASP 6.6.1", "in_general": "The crystal is relaxed with density functional theory in VASP, a plane-wave PAW code, using vdW-DF2, a nonlocal van der Waals functional, with spin. DFT starts from a learned potential's guess (PET-MAD or PET-OMat) where that lies near the starting structure, and from the starting structure too where the guess goes far. A few collinear magnetic orders are tried wherever a moment survives, and the relaxation keeps the starting symmetry unless such an order lowers it. All this is at 0 K, for perfectly ordered crystals, without zero-point energy, spin–orbit coupling or a Hubbard U. VASP gives the energies, forces and stresses, and our own optimiser moves the atoms and the cell, with the stress corrected for the finite cutoff."}, "values": {"volume_Å3_per_atom": 26.9, "density_g_per_cm3": 5.56, "formation_energy_eV_per_atom": -2.18, "band_gap_eV": 2.11, "least_direct_gap_eV": 2.15, "magnetic_order": "none"}, "structure": {"cell": {"a": 15.587, "b": 13.67, "c": 19.188}, "sites": [["Cs", "8f", 0, 0.0913, 0.0904], ["Lu", "8c", 0.25, 0.25, 0], ["Lu", "8d", 0.377, 0, 0], ["Lu", "8f", 0, 0.0969, 0.6763], ["Lu", "16g", 0.1273, 0.1753, 0.3256], ["Lu", "16g", 0.242, 0.0783, 0.8413], ["S", "8e", 0.25, 0.2636, 0.25], ["S", "8f", 0, 0.073, 0.4092], ["S", "8f", 0, 0.238, 0.2465], ["S", "16g", 0.1275, 0.1596, 0.5826], ["S", "16g", 0.1287, 0.1731, 0.9161], ["S", "16g", 0.1294, 0.0021, 0.7449], ["S", "16g", 0.2433, 0.0866, 0.4174]], "relaxed_in": "vdW-DF2", "starting_structure": "a measured one from the Crystallography Open Database", "before_relaxation": {"space_group": "Cmce", "cell": {"a": 15.228, "b": 13.357, "c": 18.777}, "sites": [["Cs", "8f", 0, 0.0896, 0.0911], ["Lu", "8c", 0.25, 0.25, 0], ["Lu", "8d", 0.3768, 0, 0], ["Lu", "8f", 0, 0.0969, 0.6758], ["Lu", "16g", 0.1271, 0.1743, 0.3265], ["Lu", "16g", 0.2432, 0.0795, 0.8411], ["S", "8e", 0.25, 0.2638, 0.25], ["S", "8f", 0, 0.0742, 0.4089], ["S", "8f", 0, 0.2363, 0.246], ["S", "16g", 0.1264, 0.1603, 0.5821], ["S", "16g", 0.1277, 0.1727, 0.9165], ["S", "16g", 0.1295, 0.0023, 0.7449], ["S", "16g", 0.2438, 0.0862, 0.4177]]}}, "measured": ["Measured at an unlisted temperature: a = 15.228 Å, b = 13.357 Å and c = 18.777 Å (Lin et al., Inorganic Chemistry, 2012; COD 4328906). The relaxed volume is 7.0% larger. In the measured cell, the relaxed fractional coordinates put every atom within 0.03 Å of its measured place."], "notes_on_the_results": {"notes": ["Relaxed CsLu₇S₁₁: space group Cmce, 76 atoms in the primitive cell, 26.90 Å³ per atom, 5.56 g/cm³", "Neighbours: Cs has 11 S at 3.60 to 4.14 Å. Lu1, Lu2, Lu4 and Lu5 have 6 S at 2.62 to 2.91 Å [LuS₆ octahedron, uneven bonds, angles 82 to 100°]. Lu3 has 6 S at 2.63 to 2.84 Å [LuS₆ octahedron, angles 83 to 99°]. S1 has 4 Lu (2 at 2.69 and 2 at 2.79 Å). S2 has 5 Lu (2 at 2.78, 1 at 2.84 and 2 at 2.91 Å). S3 has 3 Lu (1 at 2.63 and 2 at 2.64 Å) and 1 Cs at 3.60 Å. S4 and S6 have 4 Lu at 2.70 to 2.81 Å and 1 Cs at 3.95 to 3.96 Å. S5 has 3 Lu (1 at 2.62 and 2 at 2.70 Å) and 2 Cs at 4.06 and 4.14 Å. S7 has 4 Lu at 2.69 to 2.80 Å and 1 Cs at 4.00 Å. The shortest Lu–Lu distance is 3.51 Å.", "Formation energy: −2.180 eV per atom, from bcc Cs (space group Im-3m), hcp Lu (space group P6_3/mmc) and orthorhombic S₈ (space group Fddd).", "Magnetism: no moments survive from a start with parallel spins.", "Band gap (vdW-DF2): 2.11 eV, indirect, from Γ to the zone-boundary point k = (1, 0, 0). The least direct gap is 2.15 eV, at the zone-boundary point k = (1, 0, 0). Here k is in the reciprocal axes of the conventional cell."]}, "run_times": {"this_calculation": ["The learned potential PET-MAD, first guess at the structure, which DFT may not use (76 atoms): 10 s on 4 vCPUs (Intel Xeon).", "VASP, vdW-DF2 single point, 2 runs (76 atoms): 34 min (4 k-points, spin-polarised, light settings) and 56 min (16 k-points) on 32 vCPUs (AMD EPYC).", "The learned potential PET-OMat, finite-difference Hessian to precondition DFT's relaxation (76 atoms): 15 s on 4 vCPUs (Intel Xeon).", "VASP, vdW-DF2 relaxation (76 atoms, 4 k-points, 10 steps): 2.9 h on 32 vCPUs (AMD EPYC).", "VASP, vdW-DF2 single point with band energies (76 atoms, 8 k-points, bands at 20 k-points): 1.9 h on 32 vCPUs (AMD EPYC).", "Together these used 204 vCPU-hours."]}}